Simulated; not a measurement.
{"formula": "Cs2TlYbF6", "space_group": "Fm-3m", "property": "Bader charges", "method": {"name": "r²SCAN, with Bader's analysis of the density", "program": "our DFT code", "known_error": "In our tests on over 100 crystals, our DFT code's and VASP's mean charges of an element differed by 0.01 e in the median, and by about 0.3 e at most, in perchlorates, where our DFT code's match a calculation with all the electrons."}, "notes": ["A Bader charge is not an oxidation state: in a salt it's usually smaller, and in an alloy it also counts how the atoms share the space.", "Our own script averages the atoms' charges, and gives any maximum of the density on a bond between two like atoms of a non-metal or metalloid to those atoms.", "The values leave out spin–orbit coupling.", "The remaining notes are on the crystal's structure and ground state.", "r²SCAN binds trivalent Yb too weakly, by about 0.6 eV for each Yb atom beyond its usual error, and divalent YbCl₂ by 0.4, in our tests against measurement. It also puts Yb's filled 4f levels too high, which narrows the gap of a compound of divalent Yb or closes it.", "Beside the open 4f shell of trivalent Ce, Eu or Yb, the gap in r²SCAN usually opens at the 4f levels, and was 4 to 8 times too narrow in our tests on five oxides.", "With spin–orbit coupling a gap in r²SCAN is usually too narrow, so it needn't be nearer the real one than the gap without.", "r²SCAN can choose the wrong magnetic order, or give one to a crystal that really has none."], "caution": "The crystal's structure or ground state is in some doubt; see the notes after the results.", "values": {"mean_charges_e": {"Cs": 0.92, "Tl": 0.88, "Yb": 2.28, "F": -0.83}, "mean_basin_volumes_Å3": {"Cs": 37.8, "Tl": 27.4, "Yb": 11.9, "F": 17.5}}, "structure": {"cell": {"a": 9.581}, "sites": [["Cs", "8c", 0.25, 0.25, 0.25], ["Tl", "4a", 0, 0, 0], ["Yb", "4b", 0.5, 0.5, 0.5], ["F", "24e", 0.2772, 0, 0]], "relaxed_in": "r²SCAN", "starting_structure": "a guess, made by putting other elements into another crystal's structure, and relaxing or resizing it with learned potentials"}, "ground_state": {"method": "r²SCAN", "program": "our DFT code", "energy_above_hull_meV_per_atom": 9, "magnetic_order": "ferromagnetic", "kind_of_order_is_decided_in_this_method": false}, "notes_on_the_results": {"notes": ["The remaining notes are on the crystal's structure and ground state.", "The magnetic order is undecided, since the lowest states are too close to rank with confidence.", "A distortion to a lower symmetry strains the crystal by up to 0.4% and shifts atoms by up to 0.04 Å, which is averaged out in the structure that is given."]}, "run_times": {"this_property": ["Our DFT code, r²SCAN single point with Bader charges (10 atoms, 6×6×6 k-mesh, spin-polarised): 49 s on 4 vCPUs (Intel Xeon)."]}}